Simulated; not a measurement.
{"formula": "C7H16N2O", "space_group": "P2_12_12", "property": "band gap", "method": {"name": "HSE06, without phonons or spin–orbit coupling, but for the values that name the coupling", "program": "dft", "known_error": "In our tests on crystals of molecules or rare-gas atoms, HSE06's gap was 2 to 4.6 eV narrower than our G₀W₀'s and 3.8 narrower than one measured band gap, though 0.3 above one edge of absorption."}, "notes": ["HSE06's band edges were sought on its k-mesh, at points where the ground state's bands lie at or near their edges, and where its own levels pointed to a narrower gap. So a place that symmetry doesn't fix is usually taken from those bands, and is only rough.", "Coordinates of k are in the reciprocal axes of the conventional cell.", "The remaining notes are on the crystal's structure and ground state.", "A measured crystal that otherwise matches it is reported with a distortion to a lower symmetry, which the calculated one lacks."], "structure": {"cell": {"a": 8.866, "b": 10.042, "c": 4.607}, "sites": [["C", "2a", 0, 0, 0.1828], ["C", "4c", 0.1628, 0.6077, 0.8717], ["C", "4c", 0.1896, 0.1783, 0.2018], ["C", "4c", 0.2172, 0.2969, 0.3993], ["H", "4c", 0.0802, 0.0801, 0.5583], ["H", "4c", 0.0851, 0.6757, 0.9814], ["H", "4c", 0.1087, 0.573, 0.6725], ["H", "4c", 0.112, 0.3487, 0.4483], ["H", "4c", 0.1376, 0.2131, 0.0003], ["H", "4c", 0.1824, 0.5218, 0.0117], ["H", "4c", 0.2044, 0.8663, 0.7025], ["H", "4c", 0.2316, 0.7649, 0.3962], ["O", "2a", 0, 0, 0.9112], ["N", "4c", 0.0819, 0.0888, 0.3384]], "relaxed_in": "r²SCAN+rVV10", "starting_structure": "a measured one from the Crystallography Open Database"}, "values": {"band_gap_eV": 6.29, "gap_type": "indirect", "valence_top_at": "near k = (0.28, 0, 0.5)", "conduction_bottom_at": "Γ", "least_direct_gap_eV": 6.33, "least_direct_gap_at": "Γ", "band_gap_with_spin_orbit_eV": 6.29}, "ground_state": {"method": "r²SCAN+rVV10", "program": "dft", "energy_above_hull_meV_per_atom": 56, "band_gap_eV": 5.23, "magnetic_order": "none"}, "notes_on_the_results": {"notes": ["Spin–orbit coupling doesn't change the gap in r²SCAN on this structure, and so is taken not to change HSE06's.", "The remaining notes are on the crystal's structure and ground state.", "Its volume ends 9% smaller than in the measured structure from which it began. The calculation leaves out thermal and zero-point expansion.", "The crystal's relaxation began in space group P1 with 52 atoms in the primitive cell, and ended within 0.03 Å of the higher symmetry of space group P2_12_12."]}, "run_times": {"this_property": ["HSE06 single point with band energies (52 atoms, 16 k-points, bands at 6 k-points): 44 s on 16 vCPUs (Intel Xeon).", "r²SCAN single point, 2 runs (52 atoms): 9 s (24 k-points) and 45 s (96 k-points) on 16 vCPUs (Intel Xeon).", "r²SCAN single point with band energies, 2 runs (52 atoms, 24 k-points): 18 s (bands at 22 k-points) and 38 s (bands at 87 k-points) on 16 vCPUs (Intel Xeon).", "r²SCAN+SOC single point with band energies (52 atoms, 24 k-points, with a search for the band edges over many further k-points): 81 s on 16 vCPUs (AMD EPYC).", "Together these used 63 vCPU-minutes.", "Of these, the runs added for a study of the band edges with spin–orbit coupling (methods run: r²SCAN, r²SCAN+SOC) used 51 vCPU-minutes.", "A calculation may also rest on runs that weren't added for it."]}}